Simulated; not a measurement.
{"formula": "SrIrCu3", "space_group": "Cmcm", "property": "orbital make-up of the electronic states", "method": {"name": "r²SCAN, with Löwdin's projections of the states", "program": "our DFT code", "known_error": "In our tests on 61 crystals, our DFT code and VASP agreed within 0.05 eV on a centre and 1 point on a share nine times in ten, but another choice of orbitals often changes a share by 10 to 60% of itself, and typically moves a centre by 0.1 eV, or by 0.3 for an early metal's d and 0.7 for a metal's p."}, "notes": ["Our DFT code projects the states on free atoms' orbitals, made orthogonal by Löwdin's method, and our own script averages over energy, so counts and shares are approximate.", "A shell's centre is the mean energy of the middle 80% of its filled states, over all its element's atoms, and its marks are the means around their 10% and 90% points. Its count includes its share of the bonds, so a formally empty shell has one too.", "Energies are from the Fermi level, and states are counted down to −12 eV. A shell may have gaps between its marks, so its centre is a mean and needn't be a level. Weight in a distant band can pull a mark far out, and the centre too.", "Densities of states are of both spins, and are converged to about 5%, except beside narrow peaks and in dips. Those at the Fermi level are averaged over about 0.1 eV, so beside a steep edge they take in its tail.", "The rest of the states lies in shells that aren't named, such as most elements' outer s, or in no orbital, as between the atoms. Most metals' empty p shells aren't projected on, so their neighbours' counts and shares take in part of that weight.", "The empty d shell of Sr is projected on for the shares, and not for the counts.", "The d shell of Sr is wide enough to take in part of the neighbours' states, so its weight at the Fermi level can be too high.", "These states are calculated without spin–orbit coupling, which would split Ir 5d."], "structure": {"cell": {"a": 5.666, "b": 12.092, "c": 4.978}, "sites": [["Sr", "4c", 0, 0.398, 0.25], ["Ir", "4a", 0, 0, 0], ["Cu", "4c", 0, 0.8086, 0.25], ["Cu", "8g", 0.2155, 0.1587, 0.25]], "relaxed_in": "r²SCAN", "starting_structure": "a calculated one from the Alexandria database"}, "values": {"filled_shells": {"Ir 5d": {"electrons_per_atom": 8.2, "centre_eV": -3.09, "lower_mark_eV": -5.5, "upper_mark_eV": -0.9}, "Cu 3d": {"electrons_per_atom": 9.8, "centre_eV": -2.91, "lower_mark_eV": -4.0, "upper_mark_eV": -1.8}}, "states_at_the_fermi_level_per_eV_per_atom": 0.42, "mean_states_per_eV_per_atom_in_ranges_from_the_fermi_level": {"−1.5 to 0 eV": 0.58, "−0.3 to 0 eV": 0.41, "0 to 0.3 eV": 0.43, "0 to 1.5 eV": 0.45}, "shares_at_the_fermi_level_percent": {"Ir 5d": 32, "Sr 4d": 19, "Cu 3d": 15, "the rest": 34}, "states_at_the_fermi_level_per_eV_per_atom_of_its_element": {"Sr 4d": 0.39, "Ir 5d": 0.66, "Cu 3d": 0.11}}, "ground_state": {"method": "r²SCAN", "program": "our DFT code", "energy_above_hull_meV_per_atom": 120, "magnetic_order": "none"}, "notes_on_the_results": {"notes": ["Within 1.5 eV of the Fermi level the density of states, per eV and atom and averaged over about 0.1 eV, is highest (0.97) at the lower end of that range. Within 1.5 eV of the Fermi level it is lowest (0.33) at −0.50 eV."]}, "run_times": {"this_property": ["Our DFT code, r²SCAN single point with density of states, 2 runs (10 atoms, 7×7×7 k-mesh, 13×13×13 k-mesh for the density of states): 54 to 73 s each on 16 vCPUs (Intel Xeon).", "Of these, the runs added for the analysis of the shells (methods run: r²SCAN) used 14 vCPU-minutes.", "Of these, the runs added for the analysis of the Fermi level (methods run: r²SCAN) used 19 vCPU-minutes.", "A calculation may also rest on runs that weren't added for it."]}}